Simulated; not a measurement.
{"formula": "EuSe", "space_group": "Fm-3m", "property": "relaxed structure and ground state", "method": {"name": "r²SCAN+rVV10", "program": "dft", "in_general": "The crystal is relaxed with density functional theory in a plane-wave PAW code, using r²SCAN+rVV10, with spin. That is r²SCAN, a meta-GGA functional, with the nonlocal rVV10 term for dispersion forces. DFT starts from a learned potential's guess (PET-MAD or PET-OMat) where that lies near the starting structure, and from the starting structure too where the guess goes far. A few collinear magnetic orders are tried wherever a moment survives, and the relaxation keeps the starting symmetry unless such an order lowers it. All this is at 0 K, for perfectly ordered crystals, without zero-point energy, spin–orbit coupling or a Hubbard U.", "caveats": ["r²SCAN can make the volume of a compound of divalent Eu 5% too small. It also binds trivalent Eu too weakly, by about 0.6 eV for each Eu atom beyond its usual error, in our test against measurement.", "The ground state's runs didn't search the filling of the open d or f shell, so a state of lower energy, perhaps with a gap, may have been missed."]}, "notes": ["r²SCAN can make the volume of a compound of divalent Eu 5% too small. It also binds trivalent Eu too weakly, by about 0.6 eV for each Eu atom beyond its usual error, in our test against measurement."], "caution": "Some of these results are doubtful; see the notes after them.", "values": {"volume_Å3_per_atom": 28.07, "density_g_per_cm3": 6.83, "formation_energy_eV_per_atom": -2.353, "cohesive_energy_eV_per_atom": 4.9, "band_gap_eV": 0.0, "magnetic_order": "ferromagnetic", "net_spin_moment_μB_per_formula_unit": 7.0, "largest_atomic_spin_moment_μB": 6.83}, "structure": {"cell": {"a": 6.078}, "sites": [["Eu", "4a", 0, 0, 0], ["Se", "4b", 0.5, 0.5, 0.5]], "relaxed_in": "r²SCAN+rVV10", "starting_structure": "a measured one from the Crystallography Open Database", "before_relaxation": {"space_group": "Fm-3m", "cell": {"a": 6.191}, "sites": [["Eu", "4a", 0, 0, 0], ["Se", "4b", 0.5, 0.5, 0.5]]}}, "measured": ["Measured at an unlisted temperature: a = 6.191 Å (Wyckoff, Crystal Structures, volume 1, 1963; COD 9008634). The relaxed volume is 5.4% smaller."], "notes_on_the_results": {"notes": ["Relaxed EuSe: space group Fm-3m, 2 atoms in the primitive cell, 28.07 Å³ per atom, 6.83 g/cm³", "Neighbours: Eu has 6 Se at 3.04 Å [EuSe₆ octahedron]. Se has 6 Eu at 3.04 Å.", "Formation energy: −2.353 eV per atom, from distorted bcc Eu (space group Cmme, antiferromagnetic in r²SCAN+rVV10) and trigonal Se (space group P3_121).", "Magnetism: ferromagnetic, with a net moment of 7.00 μB per formula unit (μ₀M = 1.453 T). The pairs that Se bridges at over 140° are Eu–Se–Eu at 6.08 Å (180°). The moments within atomic spheres, whose radii are about 0.4 of each atom's shortest bond and so grow with it, are Eu 6.83, Se −0.07 μB.", "This is the lowest state found from five collinear starts. On the structure relaxed from parallel spins, rougher runs with fewer k-points give the states these energies in meV per Eu, by the share of Eu–Eu pairs that are opposed: parallel, 0; 1/4 at 4.30 Å and half at 6.08 Å, +12.7; half at 4.30 Å and all at 6.08 Å, +23; 2/3 at 4.30 Å and none at 6.08 Å, +24. With each relaxed and with the full k-points, the best other state of short period lies 22 meV per Eu higher. An order that turns over less often, as with two layers up and two down, or unevenly, as with one spin in four, lies closer to parallel spins, at +12.6 meV per Eu with the full k-points, but isn't counted as the best other state. The list leaves out further states, from +28 up.", "Band gap (r²SCAN+rVV10): none, as the valence and conduction bands overlap, by at least 0.19 eV. The density of states at the Fermi level, averaged over about 0.1 eV, is 0.28 per eV per atom. Its spin polarisation is 93%, in favour of the majority spin. It is on the verge of being a half-metal, and isn't counted as one: the minority spin has a gap of 2.46 eV, with the Fermi level within 0.05 eV of its upper edge. But r²SCAN puts europium's filled 4f states too high, which often closes a gap, and makes what is said of the two spins unreliable. The electrons here nearly fill whole bands, so the real crystal may well be a semiconductor."], "on_the_method": {"caveats": ["The density of states at the Fermi level, averaged over about 0.1 eV, is 0.28 per eV per atom. Its spin polarisation is 93%, in favour of the majority spin. It is on the verge of being a half-metal, and isn't counted as one: the minority spin has a gap of 2.46 eV, with the Fermi level within 0.05 eV of its upper edge. But r²SCAN puts europium's filled 4f states too high, which often closes a gap, and makes what is said of the two spins unreliable."]}}, "run_times": {"this_calculation": ["r²SCAN+rVV10 single point, 5 runs (spin-polarised): from 4 s (2 atoms, 6×6×6 k-mesh) to 27 s (8 atoms, 256 k-points, light settings) on 4 vCPUs (Intel Xeon), summing to 65 s.", "r²SCAN+rVV10 single point, 2 runs (8 atoms, spin-polarised): 8 s (256 k-points, light settings) and 96 s (1,024 k-points) on 16 vCPUs (Intel Xeon).", "r²SCAN+rVV10 relaxation (2 atoms, 12×12×12 k-mesh, spin-polarised, 4 steps): 26 s on 4 vCPUs (Intel Xeon).", "r²SCAN+rVV10 relaxation, 2 runs (spin-polarised): 21 s (2 atoms, 16×16×16 k-mesh, 3 steps) and 41 s (4 atoms, 2,048 k-points, 4 steps) on 16 vCPUs (Intel Xeon).", "r²SCAN+rVV10 single point with band energies, 4 runs (2 atoms, 16×16×16 k-mesh, spin-polarised): from 18 s (bands at 3 k-points) to 37 s (bands at 8 k-points) on 4 vCPUs (Intel Xeon), summing to 1.7 min.", "Together these used 57 vCPU-minutes."]}}